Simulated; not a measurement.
{"material": "amorphous Ge₁₅Se₆₇Te₁₈", "family": "infrared chalcogenide glasses", "design": {"base": "Se", "second": "Te", "second_percent": 18, "third": "Ge", "third_percent": 15, "fourth": null, "fourth_percent": 0}, "nominal_atomic_percent": {"Ge": 15.0, "Se": 67.0, "Te": 18.0}, "method": "One cell of this glass, which learned potentials quenched from the melt and DFT then relaxed. One cell's values scatter about the glass's. The melts were cooled under a load, which was chosen to bring six trial glasses near their measured densities. So fast a quench leaves more disorder than a real glass has, and the composition may really crystallise or unmix. VASP then calculated the cells in r²SCAN+rVV10 at one k-point, without spin. A cell counts as relaxed if no force is over 0.15 eV/Å. A learned potential proposes how the ions follow a strain or a field, and directions in which it slides are pinned. That can leave one cell's modulus a fifth too high. The moduli are Voigt's averages, an upper bound. Neighbours are counted within 0.4 Å of the sum of their covalent radii but not across four-membered rings, and their means are over the atoms. The mean bond length averages each kind of bond's median. The formation energy is from the elements' crystals and molecules, whose runs had their own cutoff and k-meshes, with no correction. The electrons' responses are plain r²SCAN's. The spectrum is of independent electrons on a finer mesh, with the empty bands raised by HSE06's shift. Tauc's line is fitted where α is 100,000 to 400,000 per cm. The index is at 1550 nm, from that spectrum alone. The index leaves out the defects' absorption, below the Tauc gap or under 0.25 eV in r²SCAN. A nearly gapless cell's index can be a fifth from the others'.", "check_against_measurements": {"summary": "Against measurements on chalcogenide films and glasses, this method's mean error, and its root-mean-square error in a change, were: density 3% low and 4% (32 cases, and 1 with no value); Young's modulus 14% low and 20% (32 cases); index 7% high and 11% (18 cases); dielectric constant κ 4% high and 24% (8 cases, and 2 with no value); Tauc gap 22% low and 29% (27 cases). Over amorphous materials of all sorts, they were 1% high and 2% for 50 bond lengths, and 1% high and 13% for 53 coordination numbers. Between like materials the Tauc gap did no better than predicting no change. There were too few cases to judge dielectric constant κ. No formation energy or thermal conductivity was compared.", "properties": {"density": {"bar": "met", "least_change_taken_as_resolved": "10%"}, "Young's modulus": {"bar": "missed, with an error in a change of 20%, against a bar of 13% and 44% for predicting no change", "least_change_taken_as_resolved": "22%"}, "refractive index": {"bar": "missed, with an error in a change of 11%, against a bar of 3.5% and 22% for predicting no change", "least_change_taken_as_resolved": "13%"}, "mean bond length": {"bar": "missed, with an error in a change of 2.7% among films, against a bar of 2% and 22% for predicting no change", "least_change_taken_as_resolved": "4%"}, "mean coordination number": {"bar": "missed, with an error in a change of 13% (15% among films), against a bar of 10% and 69% for predicting no change", "least_change_taken_as_resolved": "17%"}}, "failed": {"Tauc gap, between like materials": "an error in a change of 29%, against a bar of 9% and 24% for predicting no change"}}, "atoms_in_the_cell": {"Ge": 15, "Se": 67, "Te": 18}, "density_g_per_cm3": 4.528, "youngs_modulus_gpa": 14.47, "mean_coordination": 2.36, "mean_bond_length_angstrom": 2.447, "formation_energy_ev_per_atom": -0.055, "refractive_index": 2.853, "tauc_gap_ev": 1.255, "bulk_modulus_gpa": 12.074, "shear_modulus_gpa": 5.564, "hse06_gap_between_levels_at_gamma_ev": 1.356, "failures": ["It gave no response to a field. The electrons didn't reach self-consistency."], "structure_from_the_learned_potential": {"cubic_cell_side_angstrom": 14.662, "positions_angstrom": {"Ge": [[3.9, 4.447, 12.247], [3.384, 13.059, 8.767], [4.674, 13.834, 12.041], [13.053, 2.914, 12.929], [10.747, 14.067, 11.592], [3.323, 12.209, 0.392], [14.478, 1.68, 5.287], [9.64, 2.086, 13.668], [8.163, 12.796, 10.705], [12.297, 7.456, 4.37], [13.477, 2.154, 1.971], [1.43, 10.424, 7.667], [0.879, 5.653, 13.238], [14.417, 7.418, 1.445], [0.82, 8.899, 4.553]], "Se": [[8.876, 9.53, 1.689], [6.895, 13.257, 12.662], [4.961, 13.828, 4.172], [2.135, 12.708, 2.445], [7.034, 4.38, 13.52], [7.481, 11.561, 8.798], [0.081, 0.529, 0.794], [7.991, 3.204, 8.142], [10.113, 11.777, 11.619], [1.783, 6.213, 1.893], [6.945, 4.225, 6.274], [8.213, 0.928, 1.995], [3.515, 11.402, 7.104], [2.178, 10.504, 13.874], [2.76, 6.519, 12.13], [13.036, 7.835, 8.31], [4.525, 4.48, 3.585], [1.129, 13.765, 9.082], [5.826, 7.877, 13.337], [7.487, 2.186, 12.724], [0.044, 10.764, 5.76], [10.528, 14.586, 13.893], [4.286, 5.439, 8.89], [9.579, 11.703, 1.079], [7.501, 8.631, 5.395], [1.964, 0.36, 2.24], [3.949, 11.95, 10.804], [10.592, 6.306, 5.536], [4.07, 10.157, 3.507], [11.646, 1.055, 3.065], [4.588, 1.295, 10.879], [13.966, 0.7, 12.589], [12.691, 3.798, 0.444], [7.515, 1.873, 4.034], [9.671, 8.301, 14.484], [14.145, 7.482, 13.742], [10.898, 3.256, 12.016], [14.416, 6.912, 5.307], [2.197, 8.195, 8.036], [11.149, 7.014, 11.536], [11.282, 2.635, 6.634], [11.878, 11.7, 1.51], [3.209, 4.753, 5.51], [3.156, 8.417, 4.745], [4.862, 4.13, 14.397], [12.805, 0.114, 10.628], [5.006, 0.023, 8.09], [12.249, 6.712, 2.118], [5.534, 11.375, 0.629], [5.49, 6.534, 2.789], [0.258, 9.547, 2.321], [13.174, 14.532, 4.445], [13.625, 2.731, 7.254], [0.428, 11.432, 9.543], [9.557, 2.78, 1.288], [9.143, 0.206, 10.031], [7.811, 7.773, 8.867], [9.417, 12.532, 4.38], [1.63, 4.356, 0.456], [5.69, 4.823, 10.716], [1.949, 0.876, 5.866], [11.539, 9.707, 4.388], [3.477, 14.344, 14.012], [0.073, 3.321, 3.571], [2.637, 2.51, 11.518], [14.5, 4.29, 11.609], [5.202, 1.519, 4.007]], "Te": [[9.807, 4.796, 8.887], [6.188, 9.566, 9.747], [7.905, 9.179, 12.821], [0.472, 6.988, 9.49], [12.68, 10.617, 13.951], [9.652, 13.567, 6.684], [10.874, 3.921, 4.523], [0.2, 12.008, 13.164], [7.883, 6.777, 3.688], [6.186, 13.252, 6.333], [10.657, 9.734, 6.786], [11.824, 12.058, 7.622], [7.279, 10.94, 4.233], [4.577, 3.447, 7.304], [1.862, 2.007, 8.17], [4.802, 8.97, 1.03], [11.848, 9.057, 10.215], [8.647, 6.462, 10.922]]}}, "structure_relaxed_by_dft": {"cubic_cell_side_angstrom": 14.709, "positions_angstrom": {"Ge": [[3.967, 4.447, 12.357], [3.394, 12.973, 8.712], [4.654, 13.914, 12.108], [13.136, 2.88, 12.996], [10.79, 14.035, 11.608], [3.317, 12.256, 0.409], [14.498, 1.856, 5.442], [9.749, 2.015, 13.704], [8.147, 12.835, 10.632], [12.282, 7.435, 4.362], [13.559, 2.094, 2.022], [1.763, 10.219, 7.509], [0.901, 5.653, 13.299], [14.444, 7.389, 1.456], [0.805, 8.861, 4.512]], "Se": [[8.844, 9.667, 1.734], [6.881, 13.201, 12.618], [4.846, 13.946, 4.232], [2.104, 12.696, 2.454], [7.104, 4.297, 13.653], [7.25, 11.656, 8.785], [0.145, 0.502, 0.833], [8.064, 3.38, 8.108], [10.074, 11.756, 11.548], [1.773, 6.206, 1.93], [7.145, 4.385, 6.19], [8.433, 0.812, 2.046], [3.899, 11.244, 7.171], [2.164, 10.529, 13.935], [2.824, 6.537, 12.244], [13.079, 7.841, 8.375], [4.598, 4.513, 3.359], [1.01, 13.28, 8.537], [5.836, 7.981, 13.275], [7.561, 2.132, 12.794], [0.322, 10.82, 5.712], [10.608, 14.543, 13.914], [4.495, 5.515, 9.002], [9.557, 11.797, 1.003], [7.406, 8.501, 5.408], [1.951, 0.309, 2.375], [3.647, 12.11, 10.942], [10.522, 6.306, 5.482], [4.015, 10.105, 3.468], [11.745, 1.01, 3.17], [4.577, 1.361, 11.019], [14.023, 0.644, 12.665], [12.751, 3.739, 0.481], [7.381, 1.915, 3.838], [9.672, 8.315, 14.662], [14.22, 7.497, 13.802], [10.98, 3.223, 12.062], [14.397, 6.909, 5.319], [2.204, 7.883, 7.745], [11.274, 7.029, 11.706], [11.299, 2.707, 6.764], [11.842, 11.865, 1.498], [3.3, 4.689, 5.297], [3.132, 8.276, 4.624], [4.93, 4.044, 14.504], [12.898, 14.682, 10.707], [4.798, 0.143, 8.201], [12.251, 6.71, 2.096], [5.536, 11.459, 0.713], [5.506, 6.612, 2.581], [0.194, 9.539, 2.321], [13.237, 14.682, 4.714], [13.622, 3.162, 7.241], [0.676, 11.102, 9.443], [9.775, 2.649, 1.302], [9.191, 0.21, 10.059], [7.752, 7.932, 9.124], [9.215, 12.447, 4.506], [1.608, 4.355, 0.473], [5.801, 4.798, 10.833], [1.867, 1.04, 6.269], [11.512, 9.678, 4.426], [3.534, 14.414, 14.131], [0.127, 3.322, 3.583], [2.628, 2.557, 11.695], [14.554, 4.296, 11.655], [5.112, 1.536, 3.527]], "Te": [[9.811, 4.995, 8.965], [6.188, 9.711, 10.1], [7.992, 9.224, 12.92], [0.58, 7.283, 9.613], [12.715, 10.686, 14.05], [9.629, 13.558, 6.756], [10.77, 3.886, 4.622], [0.206, 11.955, 13.075], [7.857, 6.867, 3.494], [6.227, 13.887, 6.325], [10.611, 9.665, 6.832], [11.793, 11.988, 7.615], [7.076, 10.857, 4.477], [4.675, 3.62, 7.21], [1.927, 2.904, 8.028], [4.813, 9.035, 0.995], [11.959, 9.021, 10.325], [8.713, 6.604, 11.108]]}}, "run_times": ["melt and quench on a learned NEP in LAMMPS, and an anneal on PET-MAD-S 1.6, 6 runs (100 atoms): 627 to 666 s each on 4 vCPUs (Intel Xeon).", "r²SCAN+rVV10 relaxation in VASP, 6 runs (100 atoms): 535 to 1,752 s each on 16 vCPUs (AMD EPYC, Intel Xeon).", "r²SCAN response to a field in VASP, with no result: 3,251 s on 16 vCPUs (Intel Xeon).", "r²SCAN+rVV10 elastic constants in VASP, 6 runs (100 atoms): 818 to 1,882 s each on 16 vCPUs (AMD EPYC, Intel Xeon).", "HSE06 levels in VASP, 4 runs (100 atoms): 155 to 361 s each on 16 vCPUs (AMD EPYC, Intel Xeon).", "r²SCAN optical spectrum in VASP, 4 runs (100 atoms): 382 to 1,138 s each on 16 vCPUs (AMD EPYC, Intel Xeon).", "r²SCAN response to a field in VASP, 3 runs (100 atoms): 1,126 to 4,615 s each on 16 vCPUs (AMD EPYC, Intel Xeon).", "r²SCAN+rVV10 force constants in VASP, 3 runs (100 atoms): 714 to 961 s each on 16 vCPUs (AMD EPYC)."]}